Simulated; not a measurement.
{"formula": "MgMnPd2", "space_group": "P4/mmm", "property": "magnetic ground state among collinear orders", "method": {"name": "r²SCAN", "program": "dft", "known_error": "On metals of V to Ni other than oxides and halides in our tests, it told rightly whether a magnet has a net moment or is an antiferromagnet in 82 of 96, made strong magnets' net moments 14% too large on average, and gave moments to 13 of 22 that have no magnetic order. Its competing phases and elements may have used any of our builds. Put on one zero, their energies agreed within 0.13 meV per atom in nine of ten, but about one magnetic run in fifty ended in another state."}, "notes": ["The moments are spins alone, and a site's is that within a sphere whose radius is about 0.4 of its atom's shortest bond.", "Plain r²SCAN's moments in the antiferromagnetic metals that we tested were about right where the measured ones are large, but 1 to 2 μB too high where those are about 2 μB or less. Plain r²SCAN also gives moments, small or large, to many metals that have no magnetic order."], "caution": "Some of these results are doubtful; see the notes after them.", "values": {"magnetic_order": "antiferromagnetic", "kind_of_order_is_decided_in_this_method": true, "net_moment_μB_per_formula_unit": 0.0, "site_moments_μB": {"Mn": [4.2, -4.2]}, "list_of_orders": [{"order": "the ground state's order (spins opposed in all of the Mn–Mn pairs at 2.96 Å and all at 4.54 Å)", "energy_meV_per_magnetic_atom": -109}, {"order": "spins opposed in all of the Mn–Mn pairs at 2.96 Å and none at 4.54 Å", "energy_meV_per_magnetic_atom": -61}, {"order": "spins opposed in half of the Mn–Mn pairs at 2.96 Å and all at 4.54 Å", "energy_meV_per_magnetic_atom": -41}, {"order": "spins opposed in none of the Mn–Mn pairs at 2.96 Å and all at 4.54 Å", "energy_meV_per_magnetic_atom": -18.7}, {"order": "parallel spins", "energy_meV_per_magnetic_atom": 0}]}, "structure": {"cell": {"a": 4.541, "c": 2.962}, "sites": [["Mg", "1a", 0, 0, 0], ["Mn", "1c", 0.5, 0.5, 0], ["Pd", "2e", 0, 0.5, 0.5]], "relaxed_in": "r²SCAN", "starting_structure": "a calculated one from the Open Quantum Materials Database"}, "ground_state": {"method": "r²SCAN", "program": "dft", "energy_above_hull_meV_per_atom": 21}, "notes_on_the_results": {"notes": ["By their coarse meshes of k-points, the list's energies can be several meV off.", "The crystal's relaxation began in space group Cmmm with 4 atoms in the primitive cell, and ended within 0.03 Å of the higher symmetry of space group P4/mmm.", "Spins are opposed in all of the Mn–Mn pairs at 2.96 Å. The spins form alternating (111) layers, 2.2 Å apart.", "This is the lowest state found from 15 collinear starts. The list's distances and energies, per Mn, are from rougher runs with fewer k-points, on one structure close to the final one. With the two compared states relaxed and with the full k-points, this state lies 51 meV per Mn below parallel spins. The list leaves out further states, from −16.4 up."]}}